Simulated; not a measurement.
{"formula": "Ag12GaAl3", "space_group": "P4/mmm", "property": "electric field gradients and quadrupole couplings", "method": {"name": "r²SCAN", "program": "dft", "known_error": "In our tests on 74 crystals, 83 quadrupole couplings of various elements lay typically 10% from the measured ones, and within 25% four times in five, though small ones can be far off."}, "caution": "Some of these results are doubtful; see the notes after them.", "structure": {"cell": {"a": 4.052, "c": 16.283}, "sites": [["Ag", "1a", 0, 0, 0], ["Ag", "1b", 0, 0, 0.5], ["Ag", "2g", 0, 0, 0.2506], ["Ag", "4i", 0, 0.5, 0.1265], ["Ag", "4i", 0, 0.5, 0.3753], ["Ga", "1c", 0.5, 0.5, 0], ["Al", "1d", 0.5, 0.5, 0.5], ["Al", "2h", 0.5, 0.5, 0.251]], "relaxed_in": "r²SCAN", "starting_structure": "a calculated one from the Alexandria database"}, "values": {"sites": null}, "ground_state": {"method": "r²SCAN", "program": "dft", "energy_above_hull_meV_per_atom": 49, "magnetic_order": "none"}, "notes_on_the_results": {"notes": ["The gradients are for atoms at rest. Vzz is the tensor's principal value of largest size, in 10²¹ V/m², and η its asymmetry. C_Q is the size of eQVzz/h, for ²⁷Al, which has spin 5/2 and Q = +146.6 mb (Stone, IAEA, INDC(NDS)-0833, 2021). A site's number counts its element's sites in the structure's order. None is given as a value, since a gradient at Al didn't settle.", "The gradient at Al1 didn't settle, since its Vzz of about +0.05 changes by 0.10 on a coarser mesh of k-points.", "The gradient at Al2 didn't settle, since its Vzz of about −0.05 changes by 0.12 on a coarser mesh of k-points.", "Vzz at other sites: Ag1 −3.48, Ag2 −3.04, Ag3 −3.26, Ag4 −3.61, Ag5 −3.27, Ga +0.33. Vzz at Ga is unsure, since it changes much with the k-points.", "At another element's site that isn't called unsure, a coarser mesh of k-points may change the gradient by up to a quarter, or by 0.04 × 10²¹ V/m² where it is small."]}, "run_times": {"this_property": ["r²SCAN single point with electric field gradients (16 atoms, 726 k-points): 20 s on 16 vCPUs (Intel Xeon).", "r²SCAN single point with electric field gradients (16 atoms, 324 k-points): 43 s on 4 vCPUs (Intel Xeon).", "Together these used 8.2 vCPU-minutes."]}}